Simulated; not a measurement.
{"material": "amorphous ZrO₂", "defect": "interstitial H", "method": "These results are calculated by density functional theory, in the hybrid HSE06 unless a key names another functional. The film is modelled by 6 periodic cells, with no surface, which were chosen from 12 for a low energy and a wide gap. First the learned potential PET-MAD-S 1.6 quenched them from the melt at about 70 K/ps, with springs to keep hot anions from pairing. r²SCAN then aged each by keeping whichever of over 100 local disturbances lowered it, and r²SCAN+rVV10 relaxed it to zero stress. Plain r²SCAN then relaxed its atoms once more. Each site is a random hollow of a cell. The film only relaxes about the defect, and isn't melted or annealed with it, so an impurity that was there during growth may be bonded otherwise. The search can move the defect by a bond or more, and to another place at each charge. Our plane-wave PAW DFT code relaxed each charge at fixed volume and spin, first in r²SCAN (500 eV) from distorted starts and from the neighbouring charges' structures, and then in HSE06 (450 eV) from the best of those, at Γ. Spin–orbit coupling and zero-point motion are left out. Charged cells have Kumagai and Oba's correction, and vertical levels that of Gake et al., both in our own code, with the film's dielectric constants from perturbation theory in r²SCAN, at Γ in one to three of its cells.", "known_error": "In our tests, mostly on vacancies, H and main-group guests in oxides and nitrides, a site's thermodynamic level in HSE06 moved by 0.05 eV in VASP at the same structures (root mean square), by 0.2 in a cell four times as large, and by 0.2 with 60% more starts, which moved a mean of six sites by 0.1. Most hardly moved, and a few by 1 eV or more. Those starts moved HSE06's vertical levels by 0.4 eV, and formation energies in both HSE06 and r²SCAN by 0.2, apart from two sites in Si₃N₄. Where we compared them, HSE06's gaps of such cells lay from about 1.5 eV under measured ones (SiO₂ and AlN) to about 1 over (Nb₂O₅), so whether a level near an edge is in a real film's gap isn't settled.", "check_against_measurements": "In HSE06, eleven vertical levels in amorphous oxides were 0.9 eV from measured absorption, photoemission and detrapping energies (root mean square), which misses our bar of 0.6, though an absorption also has the attraction that these leave out. The error in a change was 1.2 eV, against 2.1 for predicting none. HSE06's thermodynamic levels in two silicate glasses failed against redox potentials in melts: under 80% of pairs were in order, and changes were worse than predicting none. A melt compensates each charge and these cells don't, and the errors follow the defect's charge, by about 1 eV for each unit.", "definitions": "A level is the Fermi level at which two relaxed charges are equal in energy, whatever barrier lies between them. A vertical level keeps the atoms of its first charge, and has no attraction between electron and hole. Each method's edges are its own highest filled and lowest empty levels of the same cell with nothing added. They can be tail states, and they and the film's own traps can lie on the miscoordinated atoms that a fast quench leaves. U is the level at which a charge gains an electron less that at which it loses one. It is given only at sites where every carrier is on or beside the defect, so its mean needn't be the difference of the mean levels. A carrier counts as spread if under about half of it lies in a sphere of 15 atoms' volume. So small a cell can't hold a shallow, hydrogen-like state. A state with no unpaired electron is spin-restricted. Each method has its own state of each charge, which is the lowest that it found, except that one with a spread carrier has to be 0.7 eV lower to count, and one with a carrier trapped elsewhere 0.5 eV. Charges that weren't tried can be lower, as the film itself can trap further carriers. A bond is any contact within 0.45 Å of the covalent radii's sum that no third atom bridges at over 80°. Formation energies have the Fermi level at the method's own valence edge, and exchange atoms with H₂ molecules. They leave out what the glass itself gained, where undoing the defect shows a gain. An atom's spin or share is that in its Voronoi cell.", "charges_tried": ["+1", "0", "−1"], "site": "1 of 12", "place_angstrom": [6.99, 3.69, 1.85], "the_host_cells_atoms_by_number_of_bonds_in_r2scan": {"O": {"2": 1, "3": 48, "4": 23}, "Zr": {"5": 1, "6": 12, "7": 23}}, "structure_before_relaxing_made_from_the_r2scan_host": {"lattice_angstrom": [[10.781, -0.243, 0.271], [-0.239, 11.402, 0.036], [0.272, 0.034, 10.858]], "positions_angstrom": {"O1": [11.08, 0.84, 10.55], "O2": [0.97, 1.37, 7.25], "O3": [10.12, 6.13, 8.56], "O4": [5.57, 4.63, 1.1], "O5": [1.54, 9.35, 1.35], "O6": [9.0, 8.12, 9.72], "O7": [5.75, 11.24, 7.45], "O8": [2.54, 5.81, 5.42], "O9": [9.94, 6.13, 0.72], "O10": [10.01, 3.56, 1.99], "O11": [0.52, 10.02, 9.43], "O12": [8.1, 4.27, 5.64], "O13": [11.04, 8.69, 3.85], "O14": [5.45, 4.95, 3.89], "O15": [10.36, 9.97, 7.36], "O16": [4.99, 7.62, 0.93], "O17": [-0.52, 7.84, 6.15], "O18": [5.62, 1.86, 1.36], "O19": [8.41, 4.07, 10.84], "O20": [6.07, 11.73, 3.92], "O21": [2.15, 5.17, 8.2], "O22": [10.06, 2.67, 4.63], "O23": [7.68, 6.67, 6.72], "O24": [0.89, 3.88, 10.21], "O25": [4.41, 1.62, 6.08], "O26": [2.54, 5.73, 0.32], "O27": [3.29, 10.88, 4.7], "O28": [9.12, -0.2, 4.6], "O29": [1.23, 0.35, 2.14], "O30": [2.76, -0.11, 10.47], "O31": [3.28, 3.02, 0.6], "O32": [5.83, 7.79, 3.59], "O33": [5.27, 1.02, 9.83], "O34": [-0.43, 5.56, 4.37], "O35": [0.93, 6.89, 2.11], "O36": [8.14, 5.87, 2.97], "O37": [4.39, 6.22, 8.71], "O38": [1.71, 8.08, 8.19], "O39": [9.53, 9.22, 1.45], "O40": [6.79, 6.54, 9.44], "O41": [3.18, 8.34, 5.77], "O42": [7.19, 1.91, 5.92], "O43": [7.02, 2.24, 8.62], "O44": [8.09, 4.61, 8.17], "O45": [1.83, 4.36, 2.76], "O46": [7.95, 9.43, 6.35], "O47": [5.34, 3.95, 9.29], "O48": [3.11, 2.7, 8.68], "O49": [8.62, 0.52, 7.54], "O50": [9.14, 12.41, 2.06], "O51": [3.34, 8.42, 10.37], "O52": [5.46, 3.86, 6.73], "O53": [7.6, 7.27, 0.99], "O54": [1.35, 13.51, 4.16], "O55": [4.26, 8.84, 8.1], "O56": [7.71, 1.47, 0.09], "O57": [8.6, 8.17, 4.15], "O58": [2.2, 3.26, 6.22], "O59": [4.01, -0.4, 2.04], "O60": [6.9, -1.09, 1.78], "O61": [2.76, 11.06, 7.49], "O62": [4.19, 2.66, 3.62], "O63": [8.66, 10.75, 9.94], "O64": [9.89, 2.33, 8.91], "O65": [3.8, 6.16, 2.57], "O66": [6.35, 9.64, 9.93], "O67": [5.17, 6.74, 6.21], "O68": [7.3, 2.79, 3.3], "O69": [0.91, -0.24, 4.74], "O70": [3.38, 8.62, 3.16], "O71": [10.54, 3.9, 6.92], "O72": [5.75, 9.67, 5.21], "Zr73": [6.19, 6.28, 2.16], "Zr74": [4.95, 2.17, 7.93], "Zr75": [7.76, 9.18, 0.33], "Zr76": [7.16, 0.15, 9.12], "Zr77": [3.02, 6.83, 7.28], "Zr78": [8.75, 6.02, 10.06], "Zr79": [9.77, 7.43, 2.54], "Zr80": [0.27, 10.77, 0.55], "Zr81": [10.62, 0.96, 3.77], "Zr82": [2.57, 9.82, 9.11], "Zr83": [2.13, -1.22, 3.24], "Zr84": [5.73, 3.05, 4.8], "Zr85": [5.13, 9.99, 3.16], "Zr86": [10.4, 0.12, 8.64], "Zr87": [6.22, 5.5, 7.68], "Zr88": [3.86, 4.08, 2.33], "Zr89": [1.07, 3.33, 8.03], "Zr90": [9.64, 2.4, 0.26], "Zr91": [5.27, 7.92, 9.79], "Zr92": [7.38, -0.11, 5.74], "Zr93": [3.96, 6.89, 4.46], "Zr94": [7.01, 7.96, 5.35], "Zr95": [8.51, 2.8, 7.26], "Zr96": [2.76, 7.63, 1.37], "Zr97": [10.51, 8.19, 8.39], "Zr98": [3.4, 4.5, 9.7], "Zr99": [1.14, 4.1, 4.72], "Zr100": [0.68, 5.1, 1.08], "Zr101": [4.07, 1.07, 11.47], "Zr102": [4.12, 10.05, 6.43], "Zr103": [8.82, 4.11, 3.72], "Zr104": [6.63, 3.13, 10.69], "Zr105": [2.4, 1.22, 5.74], "Zr106": [7.3, 1.0, 2.21], "Zr107": [9.49, 5.68, 6.56], "Zr108": [9.9, 9.42, 5.4], "H109": [6.99, 3.69, 1.85]}}, "gap_in_hse06_ev": 5.28, "gap_in_r2scan_ev": 4.11, "levels": [{"charges": "+1/0", "above_valence_edge_in_hse06_ev": 4.61, "below_conduction_edge_in_hse06_ev": 0.67, "above_valence_edge_in_r2scan_ev": 3.77, "notes_on_hse06": ["Here a carrier lies mainly on the film's atoms beyond the defect's first neighbours at charge 0, in a trap that the film has anyway or that the defect made."]}, {"charges": "0/−1", "above_valence_edge_in_hse06_ev": 3.01, "below_conduction_edge_in_hse06_ev": 2.27, "above_valence_edge_in_r2scan_ev": 2.25, "notes_on_hse06": ["Here a carrier lies mainly on the film's atoms beyond the defect's first neighbours at charge 0, in a trap that the film has anyway or that the defect made."]}, {"charges": "+1/−1", "above_valence_edge_in_hse06_ev": 3.81, "below_conduction_edge_in_hse06_ev": 1.47, "above_valence_edge_in_r2scan_ev": 3.01}], "vertical_levels": [{"from_charge": "−1", "to_charge": "0", "above_valence_edge_in_hse06_ev": 0.48, "below_conduction_edge_in_hse06_ev": 4.8}], "states_in_hse06": [{"charge": "+1", "unpaired_electrons": 0, "carriers": "on or beside the defect", "lowest_of_the_charges_tried_at_fermi_levels": "below 3.81 eV", "formation_energy_in_hse06_ev": -3.24, "formation_energy_in_r2scan_ev": -2.43, "correction_included_in_hse06_ev": 0.09, "bonds_of_the_added_H": "O at 1.02 Å", "unpaired_electrons_tried_in_either_method": [0], "starts": {"HSE06": 1, "r²SCAN": 23}, "largest_force_ev_per_angstrom": 0.018, "relaxed_positions_of_atoms_that_moved_over_0.15_angstrom": {"O18": [5.63, 1.75, 1.49], "O56": [7.71, 1.53, 0.24], "O62": [4.39, 2.66, 3.44], "Zr106": [7.49, 0.91, 2.28], "H109": [5.2, 2.08, 2.34]}}, {"charge": "0", "unpaired_electrons": 1, "carriers": "some trapped elsewhere in the film", "formation_energy_in_hse06_ev": 1.37, "formation_energy_in_r2scan_ev": 1.34, "bonds_of_the_added_H": "O at 1.02 Å", "atoms_with_most_spin": [{"atom": "Zr79", "spin": 0.34, "from_the_added_atom_angstrom": 7.0, "bonds": "O at 2.05, O at 2.14, O at 2.24, O at 2.25, O at 2.29, O at 2.33, O at 2.83 Å"}, {"atom": "Zr100", "spin": 0.2, "from_the_added_atom_angstrom": 5.7, "bonds": "O at 2.05, O at 2.06, O at 2.06, O at 2.14, O at 2.20, O at 2.22 Å"}, {"atom": "Zr103", "spin": 0.11, "from_the_added_atom_angstrom": 4.5, "bonds": "O at 2.03, O at 2.08, O at 2.11, O at 2.11, O at 2.15, O at 2.15 Å"}], "other_minima": [{"uncorrected_energy_over_this_in_hse06_ev": 0.37, "unpaired_electrons": 1}], "unpaired_electrons_tried_in_either_method": [1], "starts": {"HSE06": 2, "r²SCAN": 22}, "largest_force_ev_per_angstrom": 0.044, "relaxed_positions_of_atoms_that_moved_over_0.15_angstrom": {"O18": [5.64, 1.74, 1.47], "O22": [10.16, 2.72, 4.52], "O50": [9.27, 12.31, 2.06], "O53": [7.49, 7.22, 0.88], "O62": [4.41, 2.64, 3.43], "Zr79": [9.86, 7.29, 2.66], "Zr106": [7.5, 0.92, 2.28], "H109": [5.2, 2.08, 2.33]}}, {"charge": "−1", "unpaired_electrons": 0, "lowest_of_the_charges_tried_at_fermi_levels": "above 3.81 eV", "formation_energy_in_hse06_ev": 4.39, "formation_energy_in_r2scan_ev": 3.59, "correction_included_in_hse06_ev": 0.05, "bonds_of_the_added_H": "Zr at 1.95, Zr at 2.10, Zr at 2.13 Å", "unpaired_electrons_tried_in_either_method": [0], "starts": {"HSE06": 1, "r²SCAN": 16}, "largest_force_ev_per_angstrom": 0.024, "relaxed_positions_of_atoms_that_moved_over_0.15_angstrom": {"O19": [8.5, 4.08, 10.6], "O56": [7.66, 1.31, -0.08], "O68": [7.23, 2.77, 3.53], "H109": [7.84, 2.83, 1.46]}}]}